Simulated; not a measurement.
{"material": "amorphous SiO₂/largely crystalline HfO₂ with an oxide layer of 75% Ba and 25% B", "family": "dipole layers between amorphous silica and largely crystalline hafnia", "design": {"dopant": "B", "codopant": "Ba", "share": 75}, "added_cations_1e14_per_cm2": {"B": 1.81, "Ba": 5.44}, "method": "Learned potentials made this structure. NEP89 quenched the two films, and PET-MAD relaxed them, and then, with every mass set to 25 u, melted the middle of the stack at 5000 K, held it at 3200 K for 4.5 ps, cooled it to 1400 K in 9 ps and then to 100 K, and relaxed it. r²SCAN at 500 eV (PAW, Γ point, dipole correction) then relaxed it for up to 12 steps, towards 0.12 eV/Å. Atoms tagged 0 stayed where the potentials put them, and those tagged 2 moved as one body. The undoped stacks' and crystalline oxides' values were calculated beforehand in the DFT code, with the same PAW files. A threshold shift is the vacuum step of a blank, which is the same stack with a layer of HfO₂, less this stack's.", "check_against_measurements": "This method missed its check: for six elements, differences between mean shifts were 0.32 V off, where 0.25 was allowed and predicting no change gives 0.44. That supports a large change's direction, and not its size. The other quantities are unchecked. No measured shift was compared for B. No measured shift was compared for Ba.", "limits": "There is no silicon channel, gate metal or fixed charge, and the layer was put at the interface by hand. The potentials have no explicit long-range electrostatics. PET-MAD's energies favour large dipoles more than r²SCAN's do, so it probably exaggerates differences between layers. The slab's free faces can set its gap. The melt's height is fixed by an assumed volume for each oxide, which the added thickness mostly repeats.", "note": "This is one small glass. Its step scatters from glass to glass by 0.6 to 1.2 V, depending on the layer, so only the mean of many is a prediction. A state's shares are as the DFT code divides it among the atoms, and another division would give other shares.", "zero_of_the_shifts": "The blank only adds HfO₂ to HfO₂, which should shift nothing, yet its vacuum step lies 0.26 ± 0.05 V from that of the stack with no layer, for an unknown cause. So the zero of these shifts is unsure by about that much, and those from the blank were mostly more negative than the measured ones.", "threshold_shift_of_all_cells_V": {"mean": -1.201, "standard_error": 0.093, "cells": 127, "mean_from_the_stack_with_no_layer": -0.94}, "r2SCAN": {"vacuum_step_hafnia_less_silica_eV": -1.131, "slab_gap_eV": 4.348, "highest_filled_state_shares": {"Si": 0.0, "O": 0.92, "Hf": 0.04, "Ba": 0.04, "B": 0.0}, "lowest_empty_state_shares": {"Si": 0.05, "O": 0.59, "Hf": 0.23, "Ba": 0.12, "B": 0.01}, "threshold_shift_V": -0.801, "largest_force_left_eV_per_angstrom": 0.258, "dopants": {"B": {"effective_coordination_number": 2.94, "oxygen_bond_angstrom": 1.364, "share_of_its_oxygens_on_Si": 0.2, "share_of_its_oxygens_on_Hf": 0.4}, "Ba": {"effective_coordination_number": 5.88, "oxygen_bond_angstrom": 2.704, "share_of_its_oxygens_on_Si": 0.45, "share_of_its_oxygens_on_Hf": 0.55}}, "Si_O_Si_bridges": 44, "oxygens_on_one_Si": 8, "O_O_bonds": 0}, "structure_from_the_learned_potentials": {"cell_angstrom": [10.5, 10.5, 29.0], "elements": "Si O O O O Si Si O O O Si O Si O O Si Si O Si Si O O O O O O O Si O O Si O O O O O O O Si O Si Si O O Si O Si O O O O Si O O O O Si O O O Si O O Si O O Si O O Si Si Si O Hf Hf O O O O O O O O Hf O Hf O O O O O Hf O Hf O Hf O O O O O Hf Hf O O Hf Hf O O O O O Hf Hf O O O O Hf Hf O O O O Hf Hf O O O O Hf Hf O O Hf Hf O Hf Hf O O O Hf O O Ba O O O Ba Ba O B O Ba Ba B O O Ba O", "tags": "00000101101101110010101010110010110000110110010101101101111000011010010022122212111111222121212112212111221211122211112212211211122222211221221111111111111111111", "positions_angstrom": [[2.89, 8.423, 5.669], [7.888, 6.806, 6.017], [8.286, 2.009, 6.995], [9.665, 8.575, 5.521], [4.387, 8.602, 5.093], [7.731, 4.091, 12.352], [6.776, 9.222, 8.55], [2.617, 2.554, 10.822], [2.993, 4.943, 13.165], [8.072, 8.752, 7.686], [0.505, 10.283, 12.005], [3.311, 7.248, 11.835], [1.938, 3.24, 6.736], [7.188, 0.179, 9.116], [6.555, 3.102, 12.725], [9.25, 5.039, 9.747], [1.843, 8.073, 8.21], [3.144, 2.26, 6.256], [10.15, 7.295, 11.767], [1.388, 6.0, 6.211], [5.852, 2.01, 10.396], [4.971, 0.527, 5.504], [2.09, 9.782, 12.054], [1.742, 9.541, 5.312], [10.13, 3.629, 9.791], [8.966, 5.626, 8.205], [9.858, 6.381, 10.45], [7.526, 7.027, 13.488], [0.643, 9.047, 7.669], [0.4, 2.81, 6.432], [9.992, 1.968, 9.954], [2.182, 4.626, 5.973], [6.43, 7.981, 12.673], [7.116, 5.527, 12.957], [7.006, 9.18, 5.258], [5.868, 2.868, 5.948], [1.496, 6.551, 7.742], [10.315, 5.756, 5.913], [3.013, 8.728, 11.199], [6.414, 8.152, 9.653], [8.16, 8.385, 6.092], [7.122, 0.98, 10.485], [8.484, 1.832, 10.564], [10.125, 0.452, 6.041], [8.85, 5.644, 6.582], [2.376, 5.196, 10.518], [0.329, 9.528, 6.131], [2.309, 8.394, 9.749], [4.987, 1.571, 8.007], [9.114, 3.638, 13.132], [4.516, 9.368, 11.272], [9.874, 1.693, 7.013], [0.334, 1.042, 10.992], [5.304, 10.179, 13.61], [2.157, 7.042, 5.233], [6.931, 10.454, 11.713], [5.814, 9.435, 12.286], [4.318, 3.92, 9.365], [0.951, 6.578, 12.424], [5.635, 9.435, 7.423], [4.702, 1.822, 6.415], [6.578, 3.609, 8.309], [3.113, 8.473, 7.286], [2.379, 5.868, 12.034], [10.31, 8.898, 11.456], [1.97, 3.516, 8.321], [2.692, 3.728, 9.792], [10.328, 1.296, 8.498], [8.047, 4.34, 6.118], [5.392, 2.75, 9.036], [7.188, 3.207, 6.84], [5.518, 9.542, 5.81], [3.46, 2.156, 22.079], [10.459, 0.685, 23.472], [1.828, 7.538, 18.451], [6.955, 2.155, 22.083], [5.204, 4.643, 23.849], [5.21, 7.084, 23.9], [5.221, 0.796, 19.869], [5.211, 9.892, 23.845], [1.106, 2.611, 14.993], [5.661, 9.684, 15.89], [8.685, 8.944, 20.218], [3.469, 10.204, 19.767], [1.688, 0.786, 20.14], [10.353, 4.874, 19.851], [10.456, 4.683, 21.892], [10.454, 7.406, 22.086], [10.464, 9.934, 21.888], [8.781, 5.961, 19.451], [1.712, 9.889, 23.843], [5.181, 7.418, 18.649], [3.457, 4.684, 21.893], [3.457, 4.937, 19.78], [10.457, 2.158, 22.086], [6.983, 4.878, 19.622], [1.713, 8.771, 20.252], [3.457, 7.404, 22.089], [8.705, 4.643, 23.847], [0.999, 6.677, 16.912], [6.962, 7.402, 22.08], [1.685, 2.266, 18.792], [9.916, 2.192, 14.31], [3.278, 1.104, 18.143], [1.711, 1.831, 23.895], [3.46, 0.685, 23.47], [5.008, 2.407, 18.127], [8.703, 7.087, 23.907], [3.574, 6.29, 18.171], [6.357, 0.829, 17.536], [8.882, 2.271, 16.02], [3.463, 9.929, 21.888], [6.958, 5.936, 23.476], [8.706, 3.273, 22.374], [5.155, 3.568, 19.969], [8.556, 0.823, 19.375], [3.488, 8.831, 18.222], [1.564, 6.026, 19.783], [6.956, 0.687, 23.474], [8.707, 8.523, 22.371], [4.883, 3.255, 16.385], [1.705, 4.639, 23.848], [8.711, 9.896, 23.839], [5.243, 8.755, 20.235], [8.927, 2.364, 18.117], [1.707, 8.52, 22.371], [5.231, 6.069, 20.139], [8.749, 3.484, 20.203], [3.812, 0.56, 15.143], [5.205, 1.836, 23.902], [5.206, 3.275, 22.374], [5.21, 8.521, 22.373], [1.701, 7.081, 23.901], [6.958, 9.932, 21.891], [10.453, 5.935, 23.477], [6.924, 10.184, 19.788], [1.688, 3.551, 20.336], [1.708, 3.273, 22.372], [3.454, 5.934, 23.479], [3.148, 3.631, 18.271], [8.705, 1.836, 23.901], [6.958, 4.68, 21.892], [10.424, 10.082, 19.702], [7.111, 3.382, 18.165], [0.306, 8.959, 18.114], [5.591, 6.149, 10.553], [6.58, 6.126, 17.982], [10.494, 0.351, 13.463], [8.992, 7.293, 12.872], [8.826, 7.45, 17.247], [4.022, 2.317, 12.885], [0.044, 3.654, 18.22], [4.894, 10.34, 14.925], [0.175, 1.099, 18.06], [2.433, 4.766, 15.861], [6.873, 4.352, 15.628], [6.16, 10.07, 17.089], [7.507, 7.021, 15.059], [7.974, 4.626, 10.749], [1.664, 10.426, 16.062], [6.569, 9.048, 17.984]]}, "structure_after_r2SCAN": {"cell_angstrom": [10.5, 10.5, 29.0], "elements": "Si O O O O Si Si O O O Si O Si O O Si Si O Si Si O O O O O O O Si O O Si O O O O O O O Si O Si Si O O Si O Si O O O O Si O O O O Si O O O Si O O Si O O Si O O Si Si Si O Hf Hf O O O O O O O O Hf O Hf O O O O O Hf O Hf O Hf O O O O O Hf Hf O O Hf Hf O O O O O Hf Hf O O O O Hf Hf O O O O Hf Hf O O O O Hf Hf O O Hf Hf O Hf Hf O O O Hf O O Ba O O O Ba Ba O B O Ba Ba B O O Ba O", "tags": "00000101101101110010101010110010110000110110010101101101111000011010010022122212111111222121212112212111221211122211112212211211122222211221221111111111111111111", "positions_angstrom": [[2.89, 8.423, 5.669], [7.888, 6.806, 6.017], [8.286, 2.009, 6.995], [9.665, 8.575, 5.521], [4.387, 8.602, 5.093], [7.674, 4.118, 12.197], [6.776, 9.222, 8.55], [2.524, 2.626, 10.84], [2.928, 4.96, 13.051], [8.072, 8.752, 7.686], [0.361, 10.237, 11.913], [3.274, 7.297, 11.821], [1.938, 3.24, 6.736], [7.197, 0.205, 9.048], [6.566, 3.099, 12.679], [9.205, 5.006, 9.716], [1.843, 8.073, 8.21], [3.144, 2.26, 6.256], [10.053, 7.292, 11.73], [1.388, 6.0, 6.211], [5.857, 2.014, 10.376], [4.971, 0.527, 5.504], [1.935, 9.727, 12.037], [1.742, 9.541, 5.312], [10.131, 3.634, 9.778], [8.966, 5.626, 8.205], [9.76, 6.33, 10.466], [7.359, 7.043, 13.287], [0.643, 9.047, 7.669], [0.4, 2.81, 6.432], [10.0, 1.982, 9.938], [2.182, 4.626, 5.973], [6.302, 8.01, 12.476], [6.994, 5.571, 12.666], [7.006, 9.18, 5.258], [5.868, 2.868, 5.948], [1.496, 6.551, 7.742], [10.315, 5.756, 5.913], [2.937, 8.766, 11.181], [6.399, 8.207, 9.682], [8.16, 8.385, 6.092], [7.132, 0.992, 10.423], [8.492, 1.835, 10.545], [10.125, 0.452, 6.041], [8.85, 5.644, 6.582], [2.37, 5.275, 10.43], [0.329, 9.528, 6.131], [2.261, 8.393, 9.738], [4.987, 1.571, 8.007], [9.096, 3.763, 12.922], [4.408, 9.467, 11.179], [9.874, 1.693, 7.013], [0.336, 1.036, 10.948], [5.321, 10.285, 13.467], [2.157, 7.042, 5.233], [6.948, 10.442, 11.618], [5.751, 9.493, 12.134], [4.296, 3.901, 9.364], [0.895, 6.625, 12.372], [5.635, 9.435, 7.423], [4.702, 1.822, 6.415], [6.578, 3.609, 8.309], [3.113, 8.473, 7.286], [2.328, 5.927, 11.956], [10.184, 8.867, 11.313], [1.97, 3.516, 8.321], [2.663, 3.761, 9.786], [10.328, 1.296, 8.498], [8.047, 4.34, 6.118], [5.386, 2.754, 9.028], [7.188, 3.207, 6.84], [5.518, 9.542, 5.81], [2.848, 2.044, 21.539], [9.848, 0.574, 22.932], [1.239, 7.442, 17.987], [6.344, 2.043, 21.543], [4.593, 4.531, 23.308], [4.599, 6.972, 23.359], [4.622, 0.697, 19.303], [4.6, 9.78, 23.305], [0.606, 2.426, 14.989], [4.862, 9.332, 15.555], [8.095, 8.827, 19.669], [2.864, 10.11, 19.232], [1.095, 0.706, 19.572], [9.768, 4.772, 19.325], [9.845, 4.572, 21.352], [9.842, 7.295, 21.546], [9.853, 9.823, 21.347], [8.152, 5.827, 19.016], [1.101, 9.778, 23.303], [4.568, 7.296, 18.148], [2.845, 4.572, 21.353], [2.856, 4.804, 19.253], [9.846, 2.046, 21.545], [6.345, 4.752, 19.125], [1.123, 8.676, 19.738], [2.846, 7.293, 21.549], [8.094, 4.531, 23.307], [0.342, 6.59, 16.493], [6.35, 7.291, 21.54], [1.083, 2.17, 18.192], [9.506, 2.138, 14.07], [2.678, 0.98, 17.576], [1.1, 1.719, 23.355], [2.849, 0.573, 22.93], [4.419, 2.272, 17.55], [8.092, 6.976, 23.366], [2.959, 6.177, 17.653], [5.712, 0.644, 16.933], [8.279, 2.267, 15.597], [2.852, 9.818, 21.348], [6.346, 5.825, 22.936], [8.094, 3.161, 21.834], [4.537, 3.452, 19.458], [7.918, 0.717, 18.884], [2.887, 8.723, 17.706], [0.966, 5.919, 19.298], [6.345, 0.576, 22.934], [8.096, 8.411, 21.831], [4.332, 3.035, 15.759], [1.094, 4.528, 23.307], [8.1, 9.784, 23.299], [4.619, 8.652, 19.716], [8.32, 2.287, 17.676], [1.096, 8.409, 21.831], [4.605, 5.963, 19.638], [8.158, 3.35, 19.654], [3.265, 0.285, 14.489], [4.594, 1.724, 23.362], [4.595, 3.163, 21.834], [4.599, 8.409, 21.832], [1.09, 6.97, 23.361], [6.347, 9.821, 21.35], [9.841, 5.824, 22.937], [6.317, 10.074, 19.29], [1.098, 3.426, 19.773], [1.097, 3.161, 21.832], [2.843, 5.823, 22.939], [2.596, 3.516, 17.714], [8.094, 1.724, 23.361], [6.347, 4.569, 21.352], [9.815, 10.03, 19.184], [6.452, 3.247, 17.671], [-0.22, 8.923, 17.622], [5.476, 6.168, 10.392], [5.958, 5.987, 17.492], [10.193, 0.258, 13.312], [8.897, 7.314, 12.85], [8.275, 7.427, 16.992], [3.943, 2.322, 12.914], [-0.554, 3.581, 17.692], [4.415, 10.151, 14.518], [-0.485, 1.012, 17.579], [1.816, 4.742, 15.457], [6.342, 4.382, 15.258], [5.514, 9.847, 16.628], [7.136, 6.986, 14.828], [7.87, 4.561, 10.582], [1.174, 10.19, 15.626], [5.997, 8.896, 17.545]]}, "run_times": ["melt and quench of 2 cells with the learned potential PET-MAD, 64 runs (161 atoms): 2,412 to 5,776 s each on 4 vCPUs (AMD EPYC, Intel Xeon).", "r²SCAN relaxation, 127 runs (161 atoms): 145 to 1,361 s each on 16 vCPUs (AMD EPYC, Intel Xeon).", "HSE06 single point, 4 runs (161 atoms): 415 to 1,049 s each on 16 vCPUs (AMD EPYC, Intel Xeon)."]}